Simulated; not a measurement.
{"formula": "V2Se", "space_group": "P4/nmm", "property": "magnetic moments under pressure", "method": {"name": "r²SCAN+rVV10, from cells of slightly less and more volume with the shape and atoms relaxed, at 0 K", "program": "dft", "known_error": "In our tests of r²SCAN on three strongly magnetic metals, the net moment's fall with pressure was within 12% of the measured one in two of them, but three times too small in YFe₂, and in 29 crystals whose d ln m/d ln V was 1 or more, another meta-GGA found no magnetic order in half, and typically differed by a factor of two in the rest."}, "notes": ["Its molecules, chains or layers are only weakly bound to one another, so the modulus, and any slope per GPa, is rough.", "The remaining notes are on the crystal's structure and ground state.", "r²SCAN+rVV10 can give a metal moments that are too large, or that the real one lacks, and can choose the wrong order."], "caution": "The crystal's structure or ground state is in some doubt; see the notes after the results.", "structure": {"origin_choice": 2, "cell": {"a": 3.141, "c": 9.664}, "sites": [["V", "2c", 0.25, 0.25, 0.0715], ["V", "2c", 0.25, 0.25, 0.777], ["Se", "2c", 0.25, 0.25, 0.3446]], "relaxed_in": "r²SCAN+rVV10", "starting_structure": "a calculated one, made by putting other elements into a structure from the Materials Project or the Crystallography Open Database and relaxing it with the learned potential PET-OMat"}, "values": {"log_moment_slope_with_log_volume": 2.96, "hydrostatic_bulk_modulus_GPa": 60.3}, "ground_state": {"method": "r²SCAN+rVV10", "program": "dft", "energy_above_hull_meV_per_atom": 172, "magnetic_order": "antiferromagnetic", "kind_of_order_is_decided_in_this_method": false}, "notes_on_the_results": {"notes": ["With 2% less and more volume (steps of 0.02 in ln V), and the shape and atoms relaxed, in the same magnetic order, the pressure changes by +1.35 and −1.06 GPa, which is a bulk modulus of 60.3 GPa. Each 1% of volume changes a by 0.14% and c by 0.71%.", "The integral of the spin density's size, which is 0.48 μB per atom, changes by −6.14% when squeezed and by +5.70% when stretched, so d ln m/d ln V is 2.96.", "The remaining notes are on the crystal's structure and ground state.", "Another structure of this formula, one built by analogy in space group C2/m, lies 65 meV per atom below the crystal.", "The magnetic order is undecided, since the lowest states are too close to rank with confidence."]}, "run_times": {"this_property": ["r²SCAN+rVV10 relaxation in a fixed cell, 7 runs (12 atoms, 484 k-points, spin-polarised): from 15 s (2 steps) to 32 s (4 steps) on 16 vCPUs (AMD EPYC), summing to 2.7 min."]}}